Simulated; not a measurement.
{"stack": "amorphous HfO₂ between Ru(0001) electrodes", "model": "The clean cell has 204 atoms and an area of 95 Å², with sides of 9.8 and 9.8 Å. It repeats the electrode and the oxide with no vacuum, so it's a shorted capacitor with two interfaces, whose outer planes of metal are 19.0 Å apart. The electrode is 5 atomic planes of hcp Ru(0001). It has r²SCAN's lattice. The oxide has its exact formula, with no further oxygen for the electrode. So thin a glass lies partly in layers along the electrodes. The learned potential PET-MAD melted the oxide and cooled it over 19 ps to its bulk's density, with springs that kept the electrode whole and the layers from mixing. r²SCAN took the lowest of 2 such stacks, tried 14 local disturbances on it (none of the last round lowered it by over 0.06 eV), and relaxed its atoms and period. It is one model, and a real interface has many structures. A barrier comes from a straight line through the oxide's inner potentials, extended towards the metal, though in a glass they can bend. ", "method": "Plane-wave PAW DFT, with waves that fade out about a cutoff of 510 eV and end at 561, a shifted 2×2×1 k-mesh and 0.2 eV of Gaussian smearing, extrapolated to none. The meta-GGA r²SCAN relaxed all the atoms. The screened hybrid HSE06, the meta-GGA LAK and the GGA PBEsol are single points on its structures. Each functional's last run had a search for lower electronic states, and a free spin unless a note says otherwise. A hybrid gives the oxide the widest gap of these, and is the least suited to the metal. The edges of amorphous HfO₂ are the mean highest filled and lowest empty levels of 6 bulk cells of about 110 atoms. They lie in its bands' tails, lack spin–orbit coupling, and in HSE06 scatter by 0.10 and 0.05 eV. Learned potentials quenched those cells, which were picked from more for a low energy and a wide gap, and DFT relaxed them. The edges are lined up by the potential at the oxide's inner atoms, and followed along its slope to 2 Å from the metal's outer plane.", "known_errors": "Against 10 measured barriers for electrons, in stacks with stoichiometric interfaces, HSE06 was 1.34 eV off on average (42% of their size), mostly too low. That failed our check, as it did no better between like cases than predicting no change. Against 8 measured barriers for electrons, in stacks with oxidised interfaces, HSE06 was 0.80 eV off on average (25% of their size), mostly too low. That failed our check, as it did no better between like cases than predicting no change. A defect's shift of the barrier had the measured sign in 9 of 9 cases in HSE06, as a median over sites, though 7 of those medians were under 0.1 eV. No formation energy or size of a shift was checked.", "notes": ["With a free spin HSE06 makes a false magnet of this electrode (0.26 μB on its average atom), so its values here have no spin."], "barriers_from_the_fermi_level_eV": {"interface 1": {"electrons": {"HSE06": 2.34, "LAK": 1.93, "r²SCAN": 1.87, "PBEsol": 1.6}, "holes": {"HSE06": 3.22, "LAK": 2.66, "r²SCAN": 2.58, "PBEsol": 2.29}}, "interface 2": {"electrons": {"HSE06": 2.7, "LAK": 2.25, "r²SCAN": 2.17, "PBEsol": 1.89}, "holes": {"HSE06": 2.85, "LAK": 2.34, "r²SCAN": 2.27, "PBEsol": 2.0}}}, "bader_electrons_gained_by_the_electrode_per_nm2_of_interface": {"HSE06": -0.27, "LAK": -0.34, "r²SCAN": -0.31, "PBEsol": -0.31}, "states_at_the_fermi_level_per_eV_and_oxide_atom_by_distance_from_interface_1": {"HSE06": {"3 Å": 0.078, "5 Å": 0.004, "7 Å": 0.0, "10 Å": 0.0, "12 Å": 0.0, "14 Å": 0.009, "16 Å": 0.078}, "LAK": {"3 Å": 0.098, "5 Å": 0.006, "7 Å": 0.0, "10 Å": 0.0, "12 Å": 0.0, "14 Å": 0.011, "16 Å": 0.095}, "r²SCAN": {"3 Å": 0.108, "5 Å": 0.008, "7 Å": 0.0, "10 Å": 0.0, "12 Å": 0.0, "14 Å": 0.014, "16 Å": 0.106}, "PBEsol": {"3 Å": 0.125, "5 Å": 0.011, "7 Å": 0.0, "10 Å": 0.0, "12 Å": 0.001, "14 Å": 0.018, "16 Å": 0.123}}, "atoms_with_over_0.2_muB": {"LAK": {"Ru11": 0.31, "Ru12": 0.33, "Ru28": 0.22}}, "bonds_from_the_electrode_to_the_oxide_in_r²SCAN": {"interface 1": {"Ru–Hf": {"per_nm2": 6.3, "mean_angstrom": 3.14}, "Ru–O": {"per_nm2": 9.5, "mean_angstrom": 2.25}}, "interface 2": {"Ru–Hf": {"per_nm2": 5.3, "mean_angstrom": 2.95}, "Ru–O": {"per_nm2": 7.4, "mean_angstrom": 2.18}}}, "structure_in_r²SCAN": {"lattice_angstrom": [[9.751, 0.0, 0.0], [0.375, 9.744, 0.0], [0.891, 0.25, 27.394]], "atoms_angstrom": ["Ru 6.11 30.85 -0.04", "Ru 5.75 37.99 -0.07", "Ru 4.95 35.33 -0.11", "Ru 4.13 32.71 -0.01", "Ru 3.45 30.19 0.04", "Ru 3.07 37.35 0.00", "Ru 2.26 34.65 -0.07", "Ru 1.54 32.05 0.11", "Ru 0.85 29.55 0.04", "Ru 0.46 36.62 0.02", "Ru -0.31 34.03 0.06", "Ru -1.04 31.51 0.04", "Ru -1.35 38.67 -0.07", "Ru -2.08 36.01 -0.12", "Ru -2.86 33.40 0.01", "Ru 6.45 34.95 2.00", "Ru 5.71 32.33 2.03", "Ru 4.97 29.72 2.04", "Ru 4.60 36.87 2.00", "Ru 3.84 34.30 1.99", "Ru 3.09 31.67 2.14", "Ru 2.72 38.82 2.06", "Ru 1.96 36.21 2.03", "Ru 1.22 33.63 2.11", "Ru 0.46 31.01 2.12", "Ru 0.08 38.16 2.06", "Ru -0.67 35.57 2.04", "Ru -1.41 32.96 2.12", "Ru -2.17 30.37 2.03", "Ru -2.53 37.53 1.99", "Ru 6.10 30.80 4.18", "Ru 5.73 37.96 4.19", "Ru 4.97 35.36 4.18", "Ru 4.22 32.80 4.18", "Ru 3.48 30.15 4.21", "Ru 3.10 37.30 4.21", "Ru 2.37 34.73 4.20", "Ru 1.59 32.11 4.22", "Ru 0.83 29.49 4.22", "Ru 0.47 36.66 4.20", "Ru -0.28 34.07 4.20", "Ru -1.04 31.43 4.21", "Ru -1.42 38.60 4.19", "Ru -2.17 36.02 4.19", "Ru -2.92 33.45 4.16", "Ru 6.47 34.93 6.36", "Ru 5.72 32.34 6.28", "Ru 4.96 29.70 6.35", "Ru 4.60 36.88 6.34", "Ru 3.84 34.29 6.34", "Ru 3.10 31.67 6.31", "Ru 2.70 38.82 6.36", "Ru 1.96 36.23 6.37", "Ru 1.22 33.63 6.33", "Ru 0.46 31.01 6.36", "Ru 0.07 38.17 6.38", "Ru -0.65 35.55 6.33", "Ru -1.44 32.96 6.30", "Ru -2.16 30.37 6.35", "Ru -2.56 37.52 6.36", "Ru 6.10 30.89 8.36", "Ru 5.67 37.96 8.44", "Ru 4.97 35.34 8.50", "Ru 4.27 32.77 8.31", "Ru 3.46 30.18 8.45", "Ru 3.10 37.34 8.39", "Ru 2.35 34.71 8.46", "Ru 1.68 32.10 8.36", "Ru 0.81 29.45 8.49", "Ru 0.45 36.61 8.40", "Ru -0.28 33.97 8.36", "Ru -1.10 31.49 8.38", "Ru -1.50 38.67 8.44", "Ru -2.11 36.03 8.43", "Ru -2.93 33.40 8.36", "O 5.68 -10.80 15.88", "Hf -0.09 2.07 11.28", "O -3.76 2.36 24.43", "Hf 4.96 -5.45 24.94", "Hf 6.72 -11.37 20.70", "O 11.59 -12.72 16.17", "Hf 8.38 -13.69 24.42", "Hf 5.27 -14.27 18.99", "O 0.48 -23.90 25.06", "Hf 9.99 -17.54 17.83", "O 2.95 -13.59 10.77", "Hf 3.27 -16.31 16.97", "O -0.07 -10.71 14.38", "O 4.97 -3.68 13.19", "O 11.83 -19.50 20.79", "O 7.72 -15.53 20.37", "O 7.19 -12.12 25.18", "Hf 3.99 -7.27 13.73", "Hf 16.21 -14.70 13.73", "O 5.78 -8.29 20.62", "O 11.96 -13.24 22.42", "O 3.49 -11.55 14.61", "Hf 7.36 -10.75 11.54", "O 9.49 -8.16 15.97", "O 5.11 -9.06 17.98", "O -2.04 -19.06 25.19", "Hf -1.06 -10.37 23.58", "Hf 1.36 -12.21 10.94", "O 6.86 -9.97 13.39", "O -0.58 -15.54 17.94", "O 6.36 -21.11 18.52", "Hf 7.62 -7.51 24.37", "Hf 13.86 -9.53 11.21", "O 3.56 -13.44 20.04", "Hf 7.59 -17.48 20.81", "O -0.60 -12.13 11.66", "O -2.03 -20.28 16.48", "O 6.00 -13.30 15.19", "O 10.99 -7.65 10.15", "Hf 12.23 -14.93 21.30", "O -1.89 -15.57 15.25", "O 5.15 -12.63 22.17", "Hf 1.27 -6.49 24.72", "O 13.08 -11.14 23.36", "O 10.62 -4.45 10.62", "Hf 9.74 -20.88 16.54", "O -0.56 0.19 10.80", "O 2.32 -14.69 17.84", "Hf -1.74 -9.13 14.83", "O 6.60 -4.84 11.63", "Hf 8.85 -13.97 19.70", "Hf 12.93 -9.50 24.74", "O 3.12 -10.70 18.15", "Hf 3.95 -8.95 19.65", "O 0.80 -14.66 20.30", "O 2.26 -17.67 18.26", "O 6.46 0.27 10.52", "O 3.48 -15.26 15.29", "Hf 11.01 -18.04 22.07", "O 11.44 -11.91 20.04", "O 11.02 -16.04 22.70", "O 7.88 -9.72 20.07", "Hf 6.85 -12.40 16.76", "O 8.61 -15.81 24.48", "O 10.92 -16.35 16.26", "O 5.45 -1.59 11.86", "O 4.02 -15.24 22.93", "O 7.22 -12.40 13.14", "Hf 0.07 -16.52 14.35", "O 7.10 -14.11 17.85", "Hf 5.45 -11.54 13.94", "O 8.81 -4.82 12.96", "Hf -0.10 -20.21 20.21", "O 8.51 -8.45 22.75", "Hf 11.83 -10.20 13.78", "O 13.36 -8.58 22.99", "O 4.10 -9.42 13.33", "O 0.97 -18.21 24.15", "O 6.58 -4.41 24.09", "O 13.46 -7.58 11.58", "O 6.94 -6.71 22.46", "Hf 5.29 -3.46 11.10", "O 11.62 -8.18 13.90", "O 10.47 -14.47 14.59", "Hf 7.20 -16.10 17.05", "O 9.69 -19.60 18.18", "O 9.86 -19.94 22.22", "Hf 3.27 -11.71 21.38", "Hf 2.60 -12.67 18.37", "O 0.46 -16.26 12.30", "O 2.81 -16.01 25.31", "Hf 12.13 -5.97 11.12", "O 12.00 -10.47 11.69", "Hf 5.44 -12.02 24.12", "O 8.80 -12.86 15.80", "O 5.18 -15.90 17.70", "O 6.60 -13.34 20.23", "O 5.32 -0.65 25.25", "Hf 7.08 -9.45 17.95", "O 7.76 -17.51 18.48", "O 6.59 -20.64 22.74", "O 9.66 -17.90 20.40", "O 14.64 -15.41 20.65", "Hf 14.71 -7.31 22.22", "O 2.86 -17.01 20.88", "Hf 1.90 -12.58 24.30", "Hf 8.51 -4.24 10.99", "O 7.99 -15.98 10.27", "O 6.53 -17.93 16.21", "Hf 10.33 -14.35 16.67", "Hf -0.48 -12.82 13.76", "O 8.14 -13.81 22.48", "O 4.42 -20.47 20.41", "O 10.01 -12.80 18.08", "O 11.67 -10.01 15.87", "O 1.49 -12.49 13.13", "O 11.63 -10.89 25.39", "Hf 3.52 -19.75 16.47", "O 3.85 -13.19 25.04", "O 13.74 -8.12 15.69", "O 3.13 -5.50 12.92", "Hf 6.29 -14.45 21.97", "O 9.63 -12.08 24.08", "O 13.96 -22.70 17.67", "O 7.25 -2.66 10.33", "O 8.77 -7.95 13.33", "Hf 2.82 -13.63 14.31", "O 8.77 -12.05 20.45", "O 5.85 -6.65 13.71"]}, "run_times": ["relaxation with r²SCAN (204 atoms): 102 s on 16 vCPUs (AMD EPYC).", "single point with r²SCAN (204 atoms): 955 s on 16 vCPUs (AMD EPYC).", "single point with HSE06, 2 runs (204 atoms): 66 to 1,235 s each on one H200.", "single point with LAK (204 atoms): 6,884 s on 16 vCPUs (AMD EPYC).", "single point with PBEsol (204 atoms): 479 s on 16 vCPUs (AMD EPYC)."]}